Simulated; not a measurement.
{"material": "Be on α-Ga₂O₃(11-20)", "family": "contacts to zinc oxide and gallium oxide", "design": {"semiconductor": "alpha-Ga2O3", "face": "(11-20)", "contact": "Be"}, "name": "Be on α-Ga₂O₃(11-20)", "semiconductor": "alpha-Ga2O3", "semiconductor_face": "(11-20)", "contact": "Be", "contact_structure": "hcp", "contact_space_group": "P6_3/mmc", "spin": "none, so any magnetic order is left out", "terminating_element": null, "segregated_element": null, "method": "Periodic cells of alternating semiconductor and contact, each with two interfaces and its own orientation of the contact, which takes the strain. The learned potential PET-MAD chose each cell's endings and arrangement. Our DFT code then relaxed all but the semiconductor's middle in r²SCAN (PAW, 480 eV). A barrier joins r²SCAN's Fermi level to the bulk's HSE06 band edges through the electrostatic potential in that middle, with spin–orbit coupling in the valence edge. It and the interface energy are means of the cell's two interfaces. The interface energy is against the bulk semiconductor and the strained contact, whose strain energy is the learned potential's, at the chemical potentials given, which are in the middle of any range that is left free, and against the pure element for any added atoms. That with no reservoir has each cell at the potentials that favour it least, of those that the two crystals allow. A relaxation has settled once its forces are under 0.12 eV/Å and the next step promises under 0.03 eV, or once they are under 0.35 eV/Å and two steps have gained under 0.03 eV.", "check_against_measurements": {"summary": "This method failed its comparison with measurements on such contacts. Against published electron barriers of 28 contacts on ZnO and β-Ga₂O₃, it was 0.57 eV off (root mean square), and 0.28 eV too low on average. The difference between two contacts was 0.75 eV off, which is worse than the 0.25 eV of predicting none, as it makes barriers vary with the metal far more than measured ones do. Compounds and interface energies are unchecked. That comparison came before the search was made to favour stoichiometric faces, and a rerun of most of its cases was still worse than predicting none. The calculated gaps of ZnO and β-Ga₂O₃ are only 2.50 and 4.19 eV, against a measured 3.35 (as quoted in Allen's thesis, University of Canterbury, 2008) and 4.88 (as quoted by Mock et al., Physical Review B 96, 245205, 2017), so hole barriers are probably too low. So these values are this method's, and aren't known to be a real contact's.", "properties": {}}, "notes": ["every interface is clean and at 0 K; the search lets the outer 3 to 4 Å of each crystal mix, which for a reactive metal can take up most or all of the contact, as that may be only 11 Å thick", "the search is short and can miss the lowest arrangement, and the barriers have no image lowering or band bending", "the k-mesh is shifted to leave out the zone's centre, so states at a band's very edge aren't sampled; a negative barrier means that the Fermi level lies in the band, and its size is rough", "VASP supplied the band edges' small steps from the k-mesh to the true extrema, and the spin–orbit shift", "in choosing the cells, any more or less O than a stoichiometric face has was priced at whichever end of the semiconductor's range of chemical potentials favours it least"], "caution": "Some of these results are doubtful; see the notes after them.", "electron_barrier_eV": -0.3, "hole_barrier_eV": 4.93, "hse06_band_gap_eV": 4.62, "interface_energy_J_per_m2": -4.82, "interface_energy_with_no_reservoir_J_per_m2": -1.43, "values_are": "means over the cells", "cells_without_a_result": 0, "barrier_standard_error_eV": 0.27, "barrier_standard_error_is": "from the 0.27 eV by which such a contact's cells usually scatter", "chemical_potentials_against_the_elements_eV": {"Ga": -2.59, "O": -1.72, "Be": 0.0}, "cells": [{"contact_face": "(10-11)", "contact_strains_percent": [4.8, 0.2], "area_angstrom2": 38.7, "formula": "Be58Ga31O56", "electron_barrier_eV": -0.3, "hole_barrier_eV": 4.93, "interface_energy_J_per_m2": -4.82, "k_mesh": [6, 4, 1], "largest_force_eV_per_angstrom": 0.105, "relaxation_settled": true, "thickest_mixed_layer_angstrom": 1.9, "contact_atoms": 58, "contact_atoms_over_3.6_angstrom_from_the_semiconductors": 28, "structure_from_the_learned_potential": {"lattice_angstrom": [[5.325, 0.0, 0.0], [0.659, 7.264, 0.0], [-2.285, -0.106, 34.823]], "species": ["Be", "Be", "Be", "Be", "Be", "Be", "Be", "Be", "Be", "Be", "Be", "Be", "Be", "O", "O", "O", "O", "O", "O", "Ga", "Ga", "Ga", "Be", "O", "O", "O", "O", "O", "O", "Ga", "Ga", "Ga", "Ga", "O", "O", "O", "O", "O", "O", "Ga", "Ga", "Ga", "Ga", "O", "O", "O", "O", "O", "O", "Ga", "Ga", "Ga", "Ga", "O", "O", "O", "O", "O", "O", "Ga", "Ga", "Ga", "Ga", "O", "O", "O", "O", "O", "O", "Ga", "Ga", "Ga", "Ga", "O", "O", "O", "O", "O", "O", "Ga", "Ga", "Ga", "Ga", "O", "O", "O", "O", "O", "O", "Ga", "Ga", "Ga", "Ga", "O", "O", "O", "O", "O", "O", "Be", "Be", "Be", "Be", "Be", "O", "O", "Be", "Be", "Be", "Be", "Be", "Be", "Be", "Be", "Be", "Be", "Be", "Be", "Be", "Be", "Be", "Be", "Be", "Be", "Be", "Be", "Be", "Be", "Be", "Be", "Be", "Be", "Be", "Be", "Be", "Be", "Be", "Be", "Be", "Be", "Be", "Be", "Be", "Be", "Be"], "cartesian_positions_angstrom": [[3.181, 5.314, -13.151], [1.686, 3.497, -13.084], [4.631, 7.06, -13.048], [0.17, 1.682, -13.009], [3.798, 3.203, -12.842], [5.315, 5.044, -12.846], [1.526, 6.827, -12.795], [2.313, 1.427, -12.765], [5.064, 3.204, -10.78], [2.461, 3.239, -10.671], [3.521, 5.735, -10.635], [1.285, 0.786, -10.63], [0.847, 5.643, -10.56], [3.737, 4.11, -10.248], [1.033, 4.01, -10.211], [5.286, 1.664, -10.156], [2.117, 6.468, -10.052], [2.464, 1.752, -9.857], [4.804, 6.312, -9.794], [4.004, 0.866, -8.996], [1.143, 2.365, -8.55], [4.526, 4.713, -8.538], [1.856, 6.398, -8.297], [4.765, 2.964, -7.956], [0.885, 0.611, -7.86], [3.084, 5.536, -7.713], [0.552, 5.504, -7.392], [3.55, 0.699, -7.15], [2.119, 2.942, -7.049], [1.972, 4.684, -6.243], [4.004, 2.546, -6.254], [4.372, 6.245, -6.238], [1.61, 1.016, -6.154], [3.901, 4.351, -5.534], [2.465, 6.535, -5.466], [5.468, 1.816, -5.268], [2.825, 1.799, -4.779], [1.205, 4.337, -4.537], [5.129, 6.564, -4.542], [1.357, 2.582, -3.738], [4.298, 1.05, -3.738], [4.627, 4.682, -3.738], [1.687, 6.214, -3.738], [0.873, 0.713, -2.982], [4.781, 2.919, -2.982], [3.157, 5.448, -2.76], [5.819, 5.448, -2.225], [3.536, 0.713, -2.003], [2.119, 2.919, -2.003], [4.349, 6.214, -1.246], [1.965, 4.682, -1.246], [1.635, 1.05, -1.246], [4.019, 2.582, -1.246], [3.865, 4.345, -0.489], [2.449, 6.551, -0.489], [5.49, 1.816, -0.267], [2.827, 1.816, 0.267], [1.203, 4.345, 0.489], [5.111, 6.551, 0.489], [1.357, 2.582, 1.246], [4.298, 1.05, 1.246], [4.627, 4.682, 1.246], [1.687, 6.214, 1.246], [0.873, 0.713, 2.003], [4.781, 2.919, 2.003], [3.157, 5.448, 2.225], [0.494, 5.448, 2.76], [3.536, 0.713, 2.982], [2.119, 2.919, 2.982], [4.349, 6.214, 3.738], [1.965, 4.682, 3.738], [1.635, 1.05, 3.738], [4.019, 2.582, 3.738], [3.863, 4.34, 4.525], [2.455, 6.558, 4.528], [5.489, 1.812, 4.75], [2.825, 1.818, 5.295], [1.22, 4.353, 5.53], [5.1, 6.537, 5.518], [4.296, 1.045, 6.216], [4.632, 4.683, 6.225], [1.358, 2.57, 6.235], [1.684, 6.227, 6.225], [4.801, 2.927, 7.008], [0.845, 0.713, 7.028], [3.144, 5.414, 7.269], [5.765, 5.438, 7.814], [3.494, 0.745, 8.001], [2.101, 2.901, 8.086], [1.94, 4.708, 8.691], [4.086, 2.528, 8.683], [4.295, 6.251, 8.728], [1.552, 1.094, 8.773], [2.457, 6.584, 9.468], [3.941, 4.198, 9.633], [5.38, 1.66, 9.795], [5.17, 6.471, 10.487], [2.926, 1.846, 10.538], [1.474, 4.519, 10.616], [1.513, 6.251, 10.732], [5.094, 4.707, 10.8], [4.365, 0.867, 10.745], [2.996, 3.575, 10.915], [2.088, 1.325, 11.747], [1.944, 7.231, 11.952], [4.239, 3.993, 12.001], [5.04, 2.946, 13.03], [2.84, 6.79, 13.211], [0.436, 0.832, 13.293], [3.661, 1.218, 13.363], [3.57, 4.512, 13.408], [1.976, 2.56, 13.566], [4.879, 6.435, 13.702], [2.16, 0.883, 14.952], [3.66, 2.784, 14.885], [5.152, 4.558, 14.904], [1.326, 6.406, 14.925], [0.484, 2.418, 15.167], [1.985, 4.203, 15.088], [3.422, 5.97, 15.175], [4.358, 0.647, 15.301], [2.228, 2.443, 16.59], [3.7, 4.254, 16.601], [5.188, 6.082, 16.573], [0.723, 0.638, 16.653], [0.559, 3.954, 16.896], [2.041, 5.743, 16.9], [2.856, 0.318, 16.982], [4.394, 2.147, 16.923], [2.269, 4.002, 18.299], [3.754, 5.804, 18.302], [4.59, 0.372, 18.318], [0.776, 2.182, 18.306], [0.605, 5.475, 18.63], [2.088, 7.308, 18.667], [2.927, 1.863, 18.672], [4.431, 3.653, 18.635], [2.324, 5.531, 19.995], [3.151, 0.074, 20.029], [4.649, 1.89, 20.033], [0.839, 3.698, 19.997], [0.648, 7.006, 20.364], [1.484, 1.542, 20.415], [2.991, 3.38, 20.374], [4.48, 5.188, 20.354]]}, "structure_relaxed_in_r2scan": {"lattice_angstrom": [[5.325, 0.0, 0.0], [0.659, 7.264, 0.0], [-2.282, -0.098, 34.706]], "species": ["Be", "Be", "Be", "Be", "Be", "Be", "Be", "Be", "Be", "Be", "Be", "Be", "Be", "O", "O", "O", "O", "O", "O", "Ga", "Ga", "Ga", "Be", "O", "O", "O", "O", "O", "O", "Ga", "Ga", "Ga", "Ga", "O", "O", "O", "O", "O", "O", "Ga", "Ga", "Ga", "Ga", "O", "O", "O", "O", "O", "O", "Ga", "Ga", "Ga", "Ga", "O", "O", "O", "O", "O", "O", "Ga", "Ga", "Ga", "Ga", "O", "O", "O", "O", "O", "O", "Ga", "Ga", "Ga", "Ga", "O", "O", "O", "O", "O", "O", "Ga", "Ga", "Ga", "Ga", "O", "O", "O", "O", "O", "O", "Ga", "Ga", "Ga", "Ga", "O", "O", "O", "O", "O", "O", "Be", "Be", "Be", "Be", "Be", "O", "O", "Be", "Be", "Be", "Be", "Be", "Be", "Be", "Be", "Be", "Be", "Be", "Be", "Be", "Be", "Be", "Be", "Be", "Be", "Be", "Be", "Be", "Be", "Be", "Be", "Be", "Be", "Be", "Be", "Be", "Be", "Be", "Be", "Be", "Be", "Be", "Be", "Be", "Be", "Be"], "cartesian_positions_angstrom": [[3.178, 5.326, -13.09], [1.676, 3.5, -13.048], [4.609, 7.066, -13.029], [0.149, 1.679, -12.976], [3.801, 3.201, -12.784], [5.308, 5.042, -12.765], [1.519, 6.819, -12.734], [2.294, 1.408, -12.723], [5.064, 3.2, -10.806], [2.479, 3.217, -10.673], [3.518, 5.717, -10.679], [1.286, 0.757, -10.634], [0.866, 5.623, -10.586], [3.729, 4.096, -10.201], [1.033, 3.968, -10.106], [5.296, 1.651, -10.108], [2.111, 6.45, -9.994], [2.477, 1.732, -9.834], [4.798, 6.294, -9.779], [3.989, 0.835, -9.026], [1.132, 2.386, -8.578], [4.534, 4.713, -8.563], [1.891, 6.422, -8.321], [4.788, 2.996, -7.905], [0.91, 0.62, -7.843], [3.097, 5.538, -7.682], [0.547, 5.511, -7.36], [3.569, 0.705, -7.137], [2.11, 2.932, -7.019], [1.966, 4.688, -6.255], [4.006, 2.55, -6.262], [4.383, 6.243, -6.249], [1.617, 1.026, -6.165], [3.89, 4.345, -5.498], [2.472, 6.547, -5.439], [5.469, 1.813, -5.239], [2.826, 1.8, -4.753], [1.207, 4.345, -4.517], [5.124, 6.558, -4.52], [1.357, 2.582, -3.738], [4.298, 1.05, -3.738], [4.627, 4.682, -3.738], [1.687, 6.214, -3.738], [0.873, 0.713, -2.982], [4.781, 2.919, -2.982], [3.157, 5.448, -2.76], [5.819, 5.448, -2.225], [3.536, 0.713, -2.003], [2.119, 2.919, -2.003], [4.349, 6.214, -1.246], [1.965, 4.682, -1.246], [1.635, 1.05, -1.246], [4.019, 2.582, -1.246], [3.865, 4.345, -0.489], [2.449, 6.551, -0.489], [5.49, 1.816, -0.267], [2.827, 1.816, 0.267], [1.203, 4.345, 0.489], [5.111, 6.551, 0.489], [1.357, 2.582, 1.246], [4.298, 1.05, 1.246], [4.627, 4.682, 1.246], [1.687, 6.214, 1.246], [0.873, 0.713, 2.003], [4.781, 2.919, 2.003], [3.157, 5.448, 2.225], [0.494, 5.448, 2.76], [3.536, 0.713, 2.982], [2.119, 2.919, 2.982], [4.349, 6.214, 3.738], [1.965, 4.682, 3.738], [1.635, 1.05, 3.738], [4.019, 2.582, 3.738], [3.868, 4.345, 4.506], [2.45, 6.553, 4.513], [5.489, 1.814, 4.73], [2.825, 1.817, 5.271], [1.214, 4.343, 5.507], [5.108, 6.542, 5.495], [4.297, 1.047, 6.229], [4.636, 4.679, 6.238], [1.362, 2.566, 6.257], [1.69, 6.231, 6.245], [4.788, 2.918, 7.005], [0.858, 0.724, 7.027], [3.153, 5.42, 7.248], [5.781, 5.44, 7.784], [3.502, 0.742, 7.977], [2.09, 2.907, 8.063], [1.961, 4.706, 8.703], [4.084, 2.508, 8.719], [4.312, 6.264, 8.74], [1.56, 1.119, 8.826], [2.462, 6.583, 9.442], [3.924, 4.206, 9.602], [5.363, 1.642, 9.81], [5.177, 6.459, 10.459], [2.884, 1.834, 10.461], [1.465, 4.526, 10.594], [1.52, 6.258, 10.717], [5.09, 4.704, 10.792], [4.374, 0.863, 10.844], [2.952, 3.56, 10.967], [2.125, 1.325, 11.773], [1.945, 7.218, 11.922], [4.247, 3.991, 11.964], [5.069, 2.923, 12.998], [2.854, 6.79, 13.187], [0.426, 0.793, 13.235], [3.674, 1.2, 13.308], [3.6, 4.49, 13.39], [1.973, 2.57, 13.511], [4.864, 6.448, 13.715], [2.169, 0.884, 14.879], [3.669, 2.786, 14.827], [5.166, 4.566, 14.878], [1.321, 6.412, 14.871], [0.497, 2.442, 15.112], [1.981, 4.203, 15.053], [3.398, 5.956, 15.146], [4.372, 0.66, 15.272], [2.242, 2.449, 16.527], [3.696, 4.261, 16.553], [5.179, 6.078, 16.514], [0.735, 0.646, 16.585], [0.564, 3.96, 16.858], [2.03, 5.742, 16.876], [2.851, 0.324, 16.939], [4.412, 2.167, 16.87], [2.272, 3.991, 18.254], [3.751, 5.8, 18.26], [4.596, 0.373, 18.244], [0.786, 2.171, 18.25], [0.597, 5.472, 18.571], [2.085, 7.295, 18.606], [2.937, 1.869, 18.609], [4.431, 3.65, 18.588], [2.329, 5.537, 19.942], [3.158, 0.074, 19.952], [4.637, 1.891, 19.98], [0.848, 3.706, 19.945], [0.638, 7.005, 20.282], [1.474, 1.55, 20.345], [2.987, 3.378, 20.299], [4.486, 5.193, 20.289]]}}], "notes_on_the_results": {"notes": ["in cell 1 one or more of the contact's atoms have at least four O neighbours, as in their oxide, which the mixed layer's thickness can miss; the barrier is that of this reacted interface", "in cell 1 the two interfaces together hold much more O than the semiconductor's formula gives, as the search could add and remove atoms; a real contact with less O to draw on could have another barrier", "at electron barriers under 0.27 eV the Fermi level is inside r²SCAN's own conduction band, whose electrons may hold the barrier up", "in its cell the two crystals have mixed, so the interface isn't abrupt: the barrier there is that of the mixed layer found, and not of the contact's own crystal and face, and the interface energy includes the heat of that reaction, as far as this thin cell and short search let it go", "the search could add or remove atoms at the chemical potentials given, as if from a reservoir, and the interface energy includes what that gained; had the two crystals been their only source, with pure elements left over, the same cells would give −1.43 J/m², or less if those elements reacted in turn"]}, "run_times": ["structure search with the learned potential PET-MAD (145 atoms): 640 s on 16 vCPUs (Intel Xeon).", "r²SCAN relaxation in our DFT code (145 atoms): 84 s on 16 vCPUs (AMD EPYC).", "r²SCAN single point in our DFT code (145 atoms): 466 s on 16 vCPUs (AMD EPYC)."]}